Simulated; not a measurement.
{"formula": "MnN", "space_group": "Fm-3m", "property": "thermal expansion", "method": {"name": "the quasi-harmonic approximation to first order (Grüneisen's relation), by finite displacements in r²SCAN", "program": "The DFT code for the forces and stresses, with our own scripts for the phonons and their sums", "known_error": "In our test of r²SCAN on 24 metals, mostly elements, the mean coefficient near 300 K was typically 10% from the measured one, and nine in ten were within 27%."}, "notes": ["The phonons are frozen waves at 11 special wavevectors, in supercells of up to 16 atoms, with the crystal pulled and pushed by up to 0.8%.", "The modes and the stiffness are kept as at 0 K, so above 300 K a real crystal's coefficient usually rises further than these do.", "The full quasi-harmonic approximation, which lets the crystal soften as it swells and here, as a simplification, takes each frequency as a straight line in the strain, is no surer than the first order.", "The listed modes are at the volume of 0 K, and their Grüneisen parameters are for pressure from all sides. A single mode's is less sure than a group's, above all at a low frequency.", "Left out are defects, melting and other changes of phase, and any anharmonicity beyond the modes' shift with strain.", "The spins are held in their order of 0 K at every temperature, so the change of volume as that order is lost, as in Invar, is left out too, as is their heat capacity.", "In our test of r²SCAN on magnetic metals, the mean coefficient was 1% too high for Fe, 18% too high for Co, 19% too low for Ni (against values from memory), and 2.4 times the measured one for Cr, which is near its Néel point.", "A mean coefficient is over the directions, and at one temperature unless a range is named. The bulk moduli are Reuss's bound. Those at 0 and 300 K are the static lattice's at those temperatures' volumes, so they have only the softening that comes from swelling. The modes are grouped by frequency, and their Grüneisen parameters are weighted by heat capacity. Those, the thermal pressures and any compliances are at the volume of 0 K with zero-point motion, and the mean coefficient is the thermal pressure over three times the modulus there.", "Wavevectors q are in the reciprocal axes of the conventional cell.", "The remaining notes are on the crystal's structure and ground state.", "r²SCAN can give a metal moments that are too large, or that the real one lacks, and can choose the wrong order.", "r²SCAN's large moments on Mn made several metals' volumes over 5% too large in our tests."], "caution": "The crystal's structure or ground state is in some doubt; see the notes after the results.", "values": {"mean_linear_expansion_at_300_K_1e-6_per_K": 9.7, "mean_linear_expansion_by_temperature_1e-6_per_K": {"100 K": 3.1, "200 K": 7.6, "300 K": 9.7, "400 K": 10.7, "500 K": 11.2, "700 K": 11.7, "1000 K": 11.9, "1300 K": 12.1}, "mean_linear_expansion_from_300_to_1000_K_1e-6_per_K": 11.4, "fully_quasi_harmonic_expansion_at_300_K_1e-6_per_K": 10.2, "mean_gruneisen_parameter_at_300_K": 1.56, "mean_frequency_by_half_of_the_modes_cm-1": {"lower": 213, "upper": 422}, "gruneisen_parameter_by_half_of_the_modes": {"lower": 1.2, "upper": 2.0}, "part_of_mean_expansion_by_half_of_the_modes_1e-6_per_K": {"lower": 4.3, "upper": 5.4}, "thermal_pressure_at_300_K_MPa_per_K": 5.7, "zero_point_swelling_percent_of_volume": 0.87, "volume_at_300_K_Å3_per_atom": 9.3, "density_at_300_K_g_per_cm3": 6.15, "static_bulk_modulus_GPa": 202, "bulk_modulus_at_0_K_GPa": 196, "bulk_modulus_at_300_K_GPa": 193, "heat_capacity_at_constant_pressure_at_300_K_J_per_K_mol_atoms": 20.8, "specific_heat_at_300_K_J_per_g_K": 0.605, "electrons_part_of_heat_capacity_J_per_K_mol_atoms": 0.2, "calculated_wavevectors": [{"at": "q = (1/4, 1/4, 0)", "percent_of_zone": 6.2, "modes_as_cm-1_and_gruneisen_parameter": [[96, 3.8], [120, 0.2], [201, 0.75], [380, 2.54], [424, 1.75], [429, 1.62]]}, {"at": "q = (3/4, 1/4, 0)", "percent_of_zone": 12.5, "modes_as_cm-1_and_gruneisen_parameter": [[178, 0.26], [206, 1.49], [281, 1.21], [413, 2.16], [461, 1.63], [468, 1.41]]}, {"at": "q = (1/2, 1/2, 1/4)", "percent_of_zone": 12.5, "modes_as_cm-1_and_gruneisen_parameter": [[170, 2.65], [197, 1.24], [320, 1.94], [324, 2.84], [335, 1.79], [440, 1.49]]}, {"at": "q = (3/4, 1/2, 0)", "percent_of_zone": 12.5, "modes_as_cm-1_and_gruneisen_parameter": [[204, 1.22], [226, 0.85], [263, 1.05], [342, 3.25], [457, 1.46], [473, 1.63]]}, {"at": "q = (1/2, 1/4, 0)", "percent_of_zone": 12.5, "modes_as_cm-1_and_gruneisen_parameter": [[162, 2.4], [186, 0.66], [247, 1.97], [372, 2.28], [428, 1.57], [433, 1.99]]}, {"at": "q = (1/2, 1/4, 1/4)", "percent_of_zone": 12.5, "modes_as_cm-1_and_gruneisen_parameter": [[161, 1.3], [189, 1.36], [279, 0.71], [380, 2.88], [415, 1.74], [432, 1.75]]}, {"at": "q = (3/4, 1/2, 1/4)", "percent_of_zone": 12.5, "modes_as_cm-1_and_gruneisen_parameter": [[218, 1.46], [218, 1.41], [303, 1.04], [413, 1.97], [413, 2.21], [443, 1.66]]}, {"at": "q = (1/4, 0, 0)", "percent_of_zone": 3.1, "modes_as_cm-1_and_gruneisen_parameter": [[86, 0.1], [86, 0.1], [146, 1.9], [427, 2.63], [427, 2.63], [430, 1.52]]}, {"at": "q = (1, 1/4, 0)", "percent_of_zone": 6.2, "modes_as_cm-1_and_gruneisen_parameter": [[200, 0.78], [233, 1.03], [262, 1.18], [452, 1.6], [471, 1.87], [517, 1.57]]}, {"at": "q = (3/4, 3/4, 0)", "percent_of_zone": 6.2, "modes_as_cm-1_and_gruneisen_parameter": [[176, 0.92], [221, 0.59], [245, 0.19], [386, 2.59], [445, 1.86], [522, 1.2]]}, {"at": "q = (3/4, 0, 0)", "percent_of_zone": 3.1, "modes_as_cm-1_and_gruneisen_parameter": [[169, 0.1], [169, 0.1], [246, 1.06], [458, 2.4], [458, 2.4], [491, 1.31]]}]}, "measured": ["Measured on MnN (I4/mmm): bulk modulus 173 GPa (powder, X-ray diffraction in a diamond anvil cell)."], "structure": {"cell": {"a": 4.188}, "sites": [["Mn", "4a", 0, 0, 0], ["N", "4b", 0.5, 0.5, 0.5]], "relaxed_in": "r²SCAN", "starting_structure": "a calculated one from the Materials Project"}, "ground_state": {"method": "r²SCAN", "program": "dft", "energy_above_hull_meV_per_atom": 0, "magnetic_order": "antiferromagnetic"}, "notes_on_the_results": {"notes": ["As a check, a set that samples the zone more coarsely (6 special wavevectors, in supercells of up to 16 atoms) gives a mean coefficient of 9.8 × 10⁻⁶/K and a mean Grüneisen parameter of 1.57, both at 300 K. Both sets were chosen by the learned potential PET-OMat, which gives 37.1 × 10⁻⁶/K for the mean coefficient at 300 K, on a structure that the potential relaxed and DFT didn't.", "In the coarser set of wavevectors, the Grüneisen parameters of the groups of modes differ by up to 0.04, and their mean frequencies by up to 1%.", "No mode at these wavevectors has a negative Grüneisen parameter.", "In DFT the crystal has no imaginary mode at the wavevectors that were calculated for these numbers, near the volume that zero-point motion gives it. The electrons are smeared by 0.25 eV, which can hide an instability that comes from states near the Fermi level. The crystal is stable throughout the zone in the learned potential PET-OMat, on a structure that the potential relaxed and DFT didn't.", "A separate calculation of its harmonic spectrum, by frozen waves, found no imaginary mode at its own wavevectors.", "The remaining notes are on the crystal's structure and ground state.", "In its magnetic order, a distortion strains the crystal by up to 1.0%, which is averaged out in the structure that is given."]}, "run_times": {"this_property": ["The learned potential PET-OMat, relaxation, and quasi-harmonic phonons in supercells (2-atom unit cell): 26 s on 4 vCPUs (Intel Xeon).", "r²SCAN single point, 54 runs (spin-polarised): from 13 s (4 atoms, 6,084 k-points) to 2.9 min (16 atoms, 210 k-points) on 4 vCPUs, summing to 66 min.", "r²SCAN single point, 10 runs (16 atoms, spin-polarised): from 15 s (180 k-points) to 32 s (192 k-points) on 16 vCPUs, summing to 3.9 min.", "Together these used 5.5 vCPU-hours."]}}